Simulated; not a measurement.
{"step": "SiH3Cl* → SiH2Cl* + H*", "covered_by": "Cl*, 14 in the cell, or 8.8 a nm²", "face": "MnP-type RhSi(011)", "about": "Part of a network of reactions for the thermal atomic layer deposition of RhSi on itself. The slab was cut from the crystal at rev-vdW-DF2's lattice (a = 5.570, b = 3.107, c = 6.393 Å), and is 7.0 Å thick, with its lowest 50% of atoms held and Si outermost. In rev-vdW-DF2 it had the lowest surface energy of 38 endings of 9 low-index faces that aren't polar, each in its smallest cell, at chemical potentials midway between those of the film's equilibria with its two neighbouring solids. In rev-vdW-DF2's tests of this slab with Cl, CO and an adatom, a finer k-mesh than the energies' moved an energy of adsorption by up to 0.02 eV (1.2%), and more held layers by 0.05 eV (3.8%), where the percentages are of those energies' mean size. The film is taken to be this form of the crystal, though it may grow in another, or be amorphous.", "method": "Plane-wave PAW DFT in our DFT code. rev-vdW-DF2 made the structures and vibrations, from starts that learned potentials proposed, and r²SCAN+rVV10, optB88-vdW and RPBE are single points on those structures. optB88-vdW is close kin to rev-vdW-DF2, so their agreement shows little. RPBE has no dispersion, so it binds large fragments too weakly, to the slab and to each other. A star marks what is adsorbed. Energies are electronic, with no zero-point energy unless they say so. PET-MAD ran with D3 dispersion. The slab is Rh48Si48, with its lowest 48 atoms held, in a cell of 1.58 nm² by 25 Å, with a dipole correction. Its k-mesh is 2×2 shifted for structures and 2×2 shifted for energies, which are extrapolated from a Gaussian smearing of 0.2 eV. Each energy had a search for lower electronic states. rev-vdW-DF2's also tested for a magnet, and the other methods have spin only where it found one. In a bond or a structure the slab's atoms are marked (s) and the layer's (l), and z is from the slab's highest atom under the layer alone. Atoms count as bonded within 1.22 times the sum of their covalent radii plus 0.1 Å, and hollows of different stacking aren't told apart. Wavenumbers are with the slab held still, so by the reduced mass the stretch of a bond to one of its atoms is too low, by up to about half where that atom is much the lighter. The layer is held still too, so the stretch of a heavy atom's bond to one of its light atoms can be several times too low. The layer's copies are spectators, and whatever the equation names is added to them. Every structure has that same count, which stay whole on the slab but are arranged anew, and its energy is taken against the layer alone, as its own search arranged it, which needn't be the lowest way. What is added can squeeze the spectators into the rest of a small cell, which can cost more than on a wide face at this coverage. Only a metal atom that is added, bare or in a complex, may bond to spectators, and not if one of its ligands is their like. Any other bond to one counts as another species, and so as another step. Whether such a layer would form, or last at a process's temperature, isn't tested here. Each reactant and product is at its lowest found, in a cell of its own with the whole layer. But SiH3Cl* was sought by landing the free molecule, so a lower form may lie behind a barrier. A path may pass through such a form, and the values still count from the given one.", "the_layer_alone_in_rev-vdW-DF2": {"copies_by_their_bonds": {"Cl to 1 Si": 8, "Cl to 2 Rh": 6}}, "search": "The learned potential PET-MAD began 18 scans and 40 guesses with the bonds half made, tried tops in 96 further arrangements of the spectators, and refined the lowest. DFT tried 2 of its lowest paths, and a lower one may exist. Moves between sites, of the spectators too, are taken to be faster than the step.", "known_errors": ["Against 15 barriers of small molecules on Ru, Rh, Ir and NiAl, derived from measurements (three are those of functionals that match molecular beams, one of them RPBE), the mean absolute error was 0.41 eV (46% of the mean size) in rev-vdW-DF2, 0.50 (55%) in r²SCAN+rVV10, 0.35 (39%) in optB88-vdW and 0.16 (18%) in RPBE. On average rev-vdW-DF2 put the 7 from the gas 0.56 eV (77%) too low, the 5 splittings on the surface 0.29 eV (31%) too low and the 3 recombinations 0.28 eV (22%) too high. In rev-vdW-DF2, 29 differences between them of over 0.2 eV (0.87 on average) were 58% off, and 86% had the right sign. So rev-vdW-DF2 missed our pass mark (0.2 eV and 25%, with differences under 50% off and 85% right in sign). RPBE met it. Trends between faces are barely tested. No measured case had a halogen, a precursor or a large ligand, or was on Mo or a silicide.", "That check is of clean faces. Among spectators only two values were checked, water's binding among O on Ru and CO's barrier to burning among O on Rh (with 0.44 of a layer, against the measured 0.5), and the mean absolute error was 0.18 eV (20% of the mean size) in rev-vdW-DF2, 0.33 (37%) in r²SCAN+rVV10, 0.18 (21%) in optB88-vdW and 0.27 (30%) in RPBE. These are too few for a pass.", "A lower arrangement may exist. A fragment that is no step's reactant has seldom had such a start.", "Of 161 random states and tops on covered faces, a search twice as long from another seed found one lower by over 0.1 eV for 29 (18%), by 1.12 eV at most, and only a higher one for 25. It found one for 1 of the 2 that had none.", "In 14 random cases with no spin in the narrower cells, VASP's r²SCAN+rVV10 gave the saddles' heights over their two ends within 0.008 eV of this program's on average (1.0% of their mean size), and 0.04 eV at worst."], "outcome": "The top is a saddle that was converged on DFT's forces, with a negative curvature along its mode. DFT relaxations from its two sides gave the structures before and after it. Those could stop at 0.05 eV/Å, so either may be a shelf and no true minimum.", "top_above_the_reactants_eV": {"covered": {"rev-vdW-DF2": 0.56, "r²SCAN+rVV10": 0.58, "optB88-vdW": 0.69, "RPBE": 1.5, "range": "0.94 eV, 113% of their mean size (0.13 eV without RPBE)"}, "clean": {"rev-vdW-DF2": 0.18, "r²SCAN+rVV10": 0.2, "optB88-vdW": 0.13, "RPBE": 0.17}}, "top_above_the_free_molecule_eV": {"covered": {"rev-vdW-DF2": 0.29, "r²SCAN+rVV10": 0.28, "optB88-vdW": 0.32, "RPBE": 1.76, "range": "1.48 eV, 223% of their mean size (0.04 eV without RPBE)", "signs": "agree"}, "clean": {"rev-vdW-DF2": -0.43, "r²SCAN+rVV10": -0.49, "optB88-vdW": -0.42, "RPBE": 0.25}}, "top_above_the_products_eV": {"covered": {"rev-vdW-DF2": 1.4, "r²SCAN+rVV10": 1.54, "optB88-vdW": 1.19, "RPBE": 1.1, "range": "0.44 eV, 34% of their mean size (0.35 eV without RPBE)"}, "clean": {"rev-vdW-DF2": 1.26, "r²SCAN+rVV10": 1.4, "optB88-vdW": 1.2, "RPBE": 1.14}}, "reaction_energy_eV": {"covered": {"rev-vdW-DF2": -0.84, "r²SCAN+rVV10": -0.96, "optB88-vdW": -0.5, "RPBE": 0.4, "range": "1.36 eV, 201% of their mean size (0.46 eV without RPBE)", "signs": "differ, but only by RPBE's"}, "clean": {"rev-vdW-DF2": -1.09, "r²SCAN+rVV10": -1.2, "optB88-vdW": -1.06, "RPBE": -0.97}}, "rise_of_the_top_from_the_clean_face_eV": {"rev-vdW-DF2": 0.72, "r²SCAN+rVV10": 0.77, "optB88-vdW": 0.74, "RPBE": 1.5, "range": "0.78 eV, 84% of their mean size (0.05 eV without RPBE)", "signs": "agree"}, "rates": {"about": "By transition-state theory, at kT/h over the highest in free energy of the top and the two sides, with no tunnelling, diffusion or count of equivalent paths. Where two fragments meet, a constant is per site, and is to be multiplied by both coverages. The adsorbate's atoms vibrate harmonically on a rigid slab, with imaginary modes and those under 50 cm⁻¹ raised to that, which understates the entropy of what is loosely bound. They leave out the layer's own vibrations and the entropy of its arrangements.", "°C": [200, 300, 400], "forward": {"rev-vdW-DF2_zero_point_change_to_the_top_eV": -0.03, "rev-vdW-DF2_prefactor_over_the_top_at_300_°C_per_s": "9.8e+10", "log10_rate_constant_per_s": {"rev-vdW-DF2": [5.4, 6.3, 7.0], "r²SCAN+rVV10": [5.1, 6.1, 6.9], "optB88-vdW": [4.0, 5.2, 6.1], "RPBE": [-4.6, -1.9, 0.0], "range": [10.0, 8.2, 7.0], "range_without_RPBE": [1.4, 1.1, 0.9]}}, "backward": {"rev-vdW-DF2_zero_point_change_to_the_top_eV": 0.01, "rev-vdW-DF2_prefactor_over_the_top_at_300_°C_per_s": "9.7e+12", "log10_rate_constant_per_s": {"rev-vdW-DF2": [-2.0, 0.6, 2.4], "r²SCAN+rVV10": [-3.6, -0.7, 1.4], "optB88-vdW": [0.2, 2.5, 4.0], "RPBE": [1.1, 3.2, 4.7], "range": [4.7, 3.9, 3.3], "range_without_RPBE": [3.8, 3.2, 2.6]}}, "from_the_gas": {"about": "Of an ideal gas that is trapped at every collision, and then either leaves or takes this step, on 15 sites a nm². It assumes a free way to where the path begins, which may be a ready hole in the layer, so the real chance may be orders of magnitude lower.", "collisions_per_site_and_s_at_10_Pa": [9900.0, 9000.0, 8300.0], "log10_chance_per_collision_if_the_way_in_is_free": {"rev-vdW-DF2": [-7.7, -7.0, -6.5], "r²SCAN+rVV10": [-7.5, -6.9, -6.4], "optB88-vdW": [-8.0, -7.2, -6.7], "RPBE": [-23.3, -19.9, -17.5], "range": [15.8, 13.0, 11.1], "range_without_RPBE": [0.5, 0.3, 0.3]}}}, "in_rev-vdW-DF2": {"apart": {"SiH3Cl*": "it lies clear of the slab", "H*": "H to 1 Rh", "SiH2Cl*": "Si to 2 Rh; H to 1 Rh; Cl to 1 Si"}, "along_the_path": {"before": {"eV_against_the_top_on_the_structures_mesh": -0.53, "parting_Si1–H2_Å": 1.48, "bonded": "it lies clear of the slab"}, "top": {"eV_against_the_top_on_the_structures_mesh": 0.0, "parting_Si1–H2_Å": 1.68, "bonded": "Si to 1 Rh; H to 1 Rh"}, "after": {"eV_against_the_top_on_the_structures_mesh": -0.14, "parting_Si1–H2_Å": 2.06, "bonded": "Si to 1 Rh; H to 2 Rh; Cl to 1 Rh"}}, "at_the_top": {"bonds_to_the_slab_Å": {"Si1–Rh(s)": [2.82], "H2–Rh(s)": [1.75]}, "own_bonds_Å": {"Si1–H2": 1.68, "Si1–H3": 1.48, "Si1–H4": 1.46, "Si1–Cl5": 2.07}, "bader_charge_e": 0.1, "bader_charges_e": {"Si1": 2.48, "H2": -0.44, "H3": -0.61, "H4": -0.6, "Cl5": -0.73}, "work_function_eV": {"the_layer_alone": 6.07, "with_it": 5.89}, "wavenumbers_cm-1": "115i 73 124 141 191 433 493 495 638 744 851 908 1491 2211 2307", "to_the_nearest_spectators_Å": ["H3–Cl(l) 2.78", "Cl5–Cl(l) 3.19", "Si1–Cl(l) 3.29"], "structure_Å": "Si1 0.00 0.00 1.98; H2 0.65 0.18 0.44; H3 1.37 -0.05 2.54; H4 -0.82 0.98 2.70; Cl5 -0.88 -1.87 2.14; Rh(s) -0.54 0.84 -0.65; Cl(l) 4.10 0.20 2.06; Cl(l) 2.20 -2.65 2.00; Cl(l) -3.26 0.48 2.09"}}, "notes": ["SiH3Cl* is bound differently on the clean face (Si to 1 Rh; H to 1 Rh), so the two faces' values are of unlike states.", "The two faces' tops are bound in unlike ways, so their difference includes a change of path.", "In RPBE the reactant lies above the free molecule at this structure, so barriers and rates from that state mean little there."], "doubts": ["Some of these results are doubtful; see the notes after them."], "notes_on_the_results": {"doubts": ["In rev-vdW-DF2 3 of 5 starts of SiH3Cl* on the clean face didn't stay as they were. The lowest of those became SiH2* + Cl* + H*, 1.19 eV below the given state, which may be short-lived.", "In rev-vdW-DF2 1 of 5 starts of SiH2Cl* didn't stay as they were. The lowest of those became SiH2* + Cl*, 0.17 eV above the given state, which may be short-lived.", "In rev-vdW-DF2 1 of 5 starts of SiH2Cl* on the clean face didn't stay as they were. The lowest of those became SiH2* + Cl*, 0.11 eV below the given state, which may be short-lived."]}, "run_times": ["a search for a fragment's layers with the learned potential PET-MAD (116 atoms): 2,883 s on 16 vCPUs (AMD EPYC).", "anneals by molecular dynamics, and relaxations with a learned potential, and not DFT (110 atoms): 41 s on one shared H100.", "relaxations with a learned potential, and not DFT (110 atoms): 1 s on one shared H100.", "rev-vdW-DF2 relaxation of a slab in our DFT code, 5 runs (110 atoms): 100 to 186 s each on 16 vCPUs (AMD EPYC, Intel Xeon).", "rev-vdW-DF2 single point on a slab in our DFT code, with a search for lower electronic states, 4 runs (110 to 115 atoms): 44 to 538 s each on 16 vCPUs (AMD EPYC, Intel Xeon).", "a search for a fragment's poses with the learned potential PET-MAD (101 atoms): 338 s on 16 vCPUs (AMD EPYC).", "a search for a step's saddles with the learned potential PET-MAD, 2 runs (101 to 115 atoms): 879 to 2,062 s each on 16 vCPUs (AMD EPYC).", "a search for a fragment's poses among spectators with the learned potential PET-MAD (115 atoms): 386 s on 16 vCPUs (AMD EPYC).", "rev-vdW-DF2 search for a saddle and its ends in our DFT code, with the learned potential PET-MAD choosing the steps (115 atoms): 1,209 s on 16 vCPUs (Intel Xeon).", "r²SCAN+rVV10 single point on a slab in our DFT code, with a search for lower electronic states, 2 runs (110 to 115 atoms): 191 to 350 s each on 16 vCPUs (AMD EPYC, Intel Xeon).", "optB88-vdW single point on a slab in our DFT code, with a search for lower electronic states, 2 runs (110 to 115 atoms): 121 to 144 s each on 16 vCPUs (Intel Xeon).", "RPBE single point on a slab in our DFT code, with a search for lower electronic states, 2 runs (110 to 115 atoms): 30 to 61 s each on 16 vCPUs (AMD EPYC, Intel Xeon).", "rev-vdW-DF2 force constants of an adsorbate by finite differences in our DFT code (115 atoms): 631 s on 16 vCPUs (AMD EPYC)."]}